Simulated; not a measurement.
{"formula": "Ta4Nb2Fe7", "space_group": "R-3m", "property": "magnetic ground state among collinear orders", "method": {"name": "r²SCAN", "program": "dft", "known_error": "On metals of V to Ni other than oxides and halides in our tests, it told rightly whether a magnet has a net moment or is an antiferromagnet in 82 of 96, made strong magnets' net moments 14% too large on average, and gave moments to 13 of 22 that have no magnetic order. Its competing phases and elements may have used any of our builds. Put on one zero, their energies agreed within 0.13 meV per atom in nine of ten, but about one magnetic run in fifty ended in another state."}, "notes": ["The moments are spins alone, and a site's is that within a sphere whose radius is about 0.4 of its atom's shortest bond.", "A label such as Ta2 counts that element's sites, in the structure's order.", "The values with spin–orbit coupling rest on a further run, with no atom moved and the spins started along c. All the others leave it out.", "r²SCAN puts the magnetic metals Cr, Fe and Co too low in energy beside many of their compounds, so one that has been made can seem unstable, most of all where that element is among its competing phases.", "Plain r²SCAN's moments in the antiferromagnetic metals that we tested were about right where the measured ones are large, but 1 to 2 μB too high where those are about 2 μB or less. Plain r²SCAN also gives moments, small or large, to many metals that have no magnetic order."], "caution": "Some of these results are doubtful; see the notes after them.", "values": {"magnetic_order": "antiferromagnetic", "kind_of_order_is_decided_in_this_method": true, "net_moment_μB_per_formula_unit": 0.0, "site_moments_μB": {"Ta2": [0.14, -0.14], "Nb": [0.1, -0.1], "Fe1": [2.71, -2.71], "Fe2": [2.34, -2.34]}, "with_spin_orbit": {"sizes_of_spin_moments_μB": {"Fe": {"from": 2.34, "to": 2.71}}}, "without_it_on_the_same_k_points": {"sizes_of_spin_moments_μB": {"Fe": {"from": 2.35, "to": 2.72}}}, "list_of_orders": [{"order": "the ground state's order (spins opposed in none of the Fe2–Fe2 pairs at 2.46 Å, none of the Fe1–Fe2 pairs at 2.47 Å, none of the Fe2–Fe2 pairs at 4.90 Å and 1/4 at 4.94 Å)", "energy_meV_per_magnetic_atom": -14.0}, {"order": "parallel spins", "energy_meV_per_magnetic_atom": 0}, {"order": "spins opposed in none of the Fe2–Fe2 pairs at 2.46 Å, half of the Fe1–Fe2 pairs at 2.47 Å, none of the Fe2–Fe2 pairs at 4.90 Å and all at 4.94 Å", "energy_meV_per_magnetic_atom": 1.0}]}, "structure": {"cell": {"a": 4.901, "c": 26.914}, "sites": [["Ta", "6c", 0, 0, 0.168], ["Ta", "6c", 0, 0, 0.4519], ["Nb", "6c", 0, 0, 0.3482], ["Fe", "3a", 0, 0, 0], ["Fe", "18h", 0.1662, 0.8338, 0.7419]], "relaxed_in": "r²SCAN", "starting_structure": "a calculated one, made by putting other elements into a structure from the Materials Project or the Crystallography Open Database and relaxing it with the learned potential PET-OMat"}, "ground_state": {"method": "r²SCAN", "program": "dft", "energy_above_hull_meV_per_atom": 3}, "notes_on_the_results": {"notes": ["By their coarse meshes of k-points, the list's energies can be several meV off.", "Spins are parallel out to 4.90 Å, and opposed in all of the Fe2–Fe2 pairs at 4.92 Å and in none at 4.94 Å. The spins form (001) layers 2.0 to 4.9 Å apart, three up and three down.", "This is the lowest state found from 24 collinear starts. The list's distances and energies, per Fe, are from rougher runs with fewer k-points, on the structure relaxed from parallel spins. With the two compared states relaxed and with the full k-points, this state lies 15.2 meV per Fe below parallel spins. The list leaves out further states, from +59 up.", "By our own fit to the orders' energies, the couplings compete. So a non-collinear order, which this search leaves out, may be lower."]}}